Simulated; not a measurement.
{"formula": "BaPdSnGe2", "space_group": "I4mm", "property": "Mössbauer parameters", "of": {"nucleus": "119Sn"}, "method": {"name": "r²SCAN", "program": "dft", "known_error": "In our tests its isomer shifts missed 27 measured ones by 0.12 mm/s on average, and its splittings were typically a quarter off, and too large for tin(II)."}, "notes": ["The parameters are for atoms at rest. Velocities are for the γ ray of 23.87 keV. The splitting has the sign of eQVzz, for the excited level's tabulated quadrupole moment Q of −132 mb (Stone, IAEA, INDC(NDS)-0833, 2021).", "The isomer shift is against CaSnO₃ or SnO₂, from the density at the nucleus by a straight line that is fitted to the measured shifts of 27 sites. How well it ranks similar crystals hasn't been tested.", "Spin–orbit coupling is left out, which can move the gradients at and beside Sn. In our tests it moved some heavy elements' by next to nothing, and Bi's in Bi₂Se₃ by over half."], "values": {"sites": {"Sn": {"isomer_shift_mm_per_s": 2.11, "quadrupole_splitting_mm_per_s": 0.55, "Vzz_1e21_V_per_m2": -6.66, "asymmetry": 0, "Vzz_axis": "along c (towards a neighbouring Pd)"}}}, "structure": {"cell": {"a": 4.731, "c": 10.586}, "sites": [["Ba", "2a", 0, 0, 0], ["Pd", "2a", 0, 0, 0.3473], ["Sn", "2a", 0, 0, 0.6059], ["Ge", "4b", 0, 0.5, 0.2559]], "relaxed_in": "r²SCAN", "starting_structure": "a calculated one from the Open Quantum Materials Database"}, "ground_state": {"method": "r²SCAN", "program": "dft", "energy_above_hull_meV_per_atom": 21, "magnetic_order": "none"}, "notes_on_the_results": {"notes": ["By Löwdin's projections, Sn's valence shell holds 1.36 s and 2.55 p electrons, of which the p orbital along the axis of Vzz holds 0.93 electrons, and the two across it 0.81 each on average. These counts move charge from anions to cations, so they compare only between sites with like neighbours, and to about 0.03 electron. In our tests an imbalance of under 0.2 electron followed the gradient poorly. In a few test crystals an s electron was worth about +3.6 mm/s of shift, and a p electron −0.4."]}, "run_times": {"this_property": ["r²SCAN single point with electric field gradients, 2 runs (5 atoms): 30 s (1,600 k-points) and 56 s (3,456 k-points) on 4 vCPUs (AMD EPYC).", "r²SCAN single point (5 atoms, 864 k-points): 28 s on 4 vCPUs (AMD EPYC).", "Together these used 7.6 vCPU-minutes."]}}